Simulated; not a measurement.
{"formula": "Ge2As2Se5", "space_group": "P-3m1", "property": "Seebeck coefficient against doping and temperature", "of": {"carriers": "electrons"}, "method": {"name": "Boltzmann equation at a constant relaxation time, on r²SCAN's bands with spin–orbit coupling and without rVV10", "program": "The DFT code and BoltzTraP2 26.3.1", "known_error": "In our tests on 18 doped crystals with gaps under 1 eV in r²SCAN, it missed 76 measured coefficients by 24 μV/K in the median, and nine in ten by under 100. Our checks add no k-points between the lines that a note describes, so a value can occasionally be off by several times what they show, above all where many bands cross near an edge, as in a supercell."}, "notes": ["Each mass is that of one parabolic band with as many electrons and the same conductivity or Seebeck coefficient. Those are of the electrons alone, and count the undoped crystal's own among them.", "The values without an axis are for grains of all orientations side by side.", "While one sign of carrier conducts, the coefficient depends on how the relaxation time changes with energy, and not on its length. The second set of values has scattering in proportion to the density of states, which in doped crystals missed measurements by more, nearly always falling short, and sometimes had the wrong sign.", "Doping only moves the Fermi level in the static crystal's bands, which is crude at 10²¹ per cm³. Phonon drag and polarons are left out, and whether the crystal can be so doped or so heated isn't calculated."], "caution": "Some of these results are doubtful; see the notes after them.", "values": {"net_doping_per_cm3": [1e+18, 1e+19, 1e+20, 1e+21], "seebeck_coefficient_microvolt_per_K": {"300 K": [-496, -300, -120, -59], "600 K": [-258, -379, -199, -106], "900 K": [-24, -185, -264, -140]}, "seebeck_coefficient_with_scattering_by_density_of_states_microvolt_per_K": {"300 K": [-423, -231, -88, 6], "600 K": [-363, -338, -162, -15], "900 K": [-176, -254, -202, -42]}, "seebeck_coefficient_by_axis_microvolt_per_K": {"a": {"300 K": [-496, -300, -120, -54], "600 K": [-299, -378, -196, -97], "900 K": [-72, -216, -258, -131]}, "c": {"300 K": [-496, -301, -120, -88], "600 K": [63, -388, -233, -153], "900 K": [209, 11, -320, -191]}}, "conductivity_over_relaxation_time_1e18_per_ohm_m_s": {"300 K": [0.11, 1.0, 8.1, 57], "600 K": [0.14, 0.74, 6.5, 56], "900 K": [1.1, 1.3, 6.0, 54]}, "conductivity_over_relaxation_time_by_axis_1e18_per_ohm_m_s": {"a": {"300 K": [0.15, 1.4, 11, 73], "600 K": [0.19, 1.0, 9.0, 71], "900 K": [1.4, 1.6, 8.2, 68]}, "c": {"300 K": [0.023, 0.23, 1.8, 24], "600 K": [0.048, 0.17, 1.5, 24], "900 K": [0.56, 0.52, 1.8, 25]}}, "undoped_seebeck_coefficient_microvolt_per_K": {"300 K": -82, "600 K": 11, "900 K": -2}, "undoped_seebeck_coefficient_with_scattering_by_density_of_states_microvolt_per_K": {"300 K": -363, "600 K": -206, "900 K": -162}, "undoped_seebeck_coefficient_by_axis_microvolt_per_K": {"a": {"300 K": -130, "600 K": -52, "900 K": -51}, "c": {"300 K": 338, "600 K": 364, "900 K": 229}}, "undoped_conductivity_over_relaxation_time_1e18_per_ohm_m_s": {"300 K": 0.00028, "600 K": 0.12, "900 K": 1.1}, "undoped_conductivity_over_relaxation_time_by_axis_1e18_per_ohm_m_s": {"a": {"300 K": 0.00038, "600 K": 0.15, "900 K": 1.4}, "c": {"300 K": 8.9e-05, "600 K": 0.054, "900 K": 0.57}}, "undoped_carriers_of_each_sign_per_cm3": {"300 K": 1500000000000000.0, "600 K": 8.4e+17, "900 K": 9.3e+18}, "fermi_level_above_the_conduction_band_bottom_eV": {"300 K": [-0.09, -0.03, 0.05, 0.29], "600 K": [-0.22, -0.12, 0.01, 0.27], "900 K": [-0.23, -0.2, -0.04, 0.23]}, "conductivity_mass_in_electron_masses": {"300 K": [0.26, 0.27, 0.35, 0.5], "600 K": [0.38, 0.39, 0.43, 0.51], "900 K": [0.45, 0.45, 0.47, 0.53]}, "seebeck_mass_in_electron_masses": {"300 K": [1.0, 1.0, 0.97, 2.0], "600 K": [1.0, 1.0, 1.0, 1.9], "900 K": [1.2, 1.2, 1.3, 1.9]}, "highest_power_factor_over_relaxation_time_1e10_W_per_m_K2_s": {"300 K": 20, "600 K": 62, "900 K": 110}, "doping_at_that_power_factor_per_cm3": {"300 K": 1e+21, "600 K": 1e+21, "900 K": 1e+21}, "seebeck_coefficient_at_that_power_factor_microvolt_per_K": {"300 K": -59, "600 K": -106, "900 K": -140}, "with_a_coefficient_of_at_least_100_microvolt_per_K": {"highest_power_factor_over_relaxation_time_1e10_W_per_m_K2_s": {"300 K": 14}, "doping_at_that_power_factor_per_cm3": {"300 K": 5e+19}, "seebeck_coefficient_at_that_power_factor_microvolt_per_K": {"300 K": -178}}, "gap_of_these_bands_eV": 0.53}, "structure": {"cell": {"a": 3.849, "c": 15.819}, "sites": [["Ge", "2d", "1/3", "2/3", 0.1059], ["As", "2c", 0, 0, 0.3195], ["Se", "1a", 0, 0, 0], ["Se", "2d", "1/3", "2/3", 0.408], ["Se", "2d", "1/3", "2/3", 0.7919]], "relaxed_in": "r²SCAN+rVV10", "starting_structure": "a calculated one from the Alexandria database"}, "ground_state": {"method": "r²SCAN+rVV10", "program": "dft", "energy_above_hull_meV_per_atom": 98, "magnetic_order": "none"}, "notes_on_the_results": {"notes": ["The undoped crystal's own electrons and holes change the coefficient by 10 μV/K or more up to 10¹⁸ per cm³ at 600 K and up to 10¹⁹ at 900 K, and the second set's often at heavier doping and lower temperature too. Those values hang on the gap, and on giving electrons and holes the same relaxation time. r²SCAN usually makes a gap too narrow. HSE06 gives these bands a gap of 0.70 eV.", "The bands have a gap of 0.53 eV, against a gap of 0.57 eV without spin–orbit coupling.", "The sums count the calculated bands' states within 1.2 eV of the band edges, with BoltzTraP2's limit on the Fermi function's argument (fd._FD_XMAX) set to 60. For the second set, our script finds the mean squared velocity at each energy in bins of 0.005 meV, on up to eight randomly shifted k-meshes.", "BoltzTraP2 interpolated the bands from 3,375 k-points that symmetry leaves distinct, and misses further points near the edges by about 1 meV. The crystal's lattice planes lie up to 15.8 Å apart, so each k-point near a band edge was put on a line of 16 across the zone, at right angles to those planes. As a check, the sums were repeated with lines of half as many, and with a Fourier series that is smoother from one line to the next, each time with other random shifts. That changes the given tables of Seebeck coefficients and conductivities by 1% or less, with a coefficient's size taken as at least 86 μV/K and at most 500.", "The undoped values hang on the gap, and the coefficient above all on the assumption that electrons and holes have the same relaxation time. At 600 K the two sets disagree even in its sign, so the bands alone don't settle it. At 300 K they hold only for a perfect crystal, since a real one's defects can outnumber so few carriers.", "The highest power factor is sought among the dopings of 10¹⁷ to 10²¹ per cm³ that give the coefficient the carriers' own sign, and leave the Fermi level within 0.5 eV of the gap. At 300, 600 and 900 K it is still rising at one of those limits. At 300 K its coefficient is under 100 μV/K in size, so the carriers' own conduction of heat would leave a poor thermoelectric.", "The remaining notes are on the crystal's structure and ground state.", "At its size, the gap in r²SCAN+rVV10 is typically 20 to 40% too narrow, by our tests, and can be under half the real one."]}, "run_times": {"this_property": ["r²SCAN single point, 2 runs (9 atoms): 6 s (72 k-points) and 9 s (225 k-points) on 4 vCPUs (AMD EPYC).", "r²SCAN single point with band energies, 4 runs (9 atoms, 144 k-points): from 9 s (bands at 30 k-points) to 15 s (bands at 97 k-points) on 4 vCPUs (AMD EPYC), summing to 47 s.", "r²SCAN+SOC single point with band energies, 4 runs (9 atoms, 144 k-points): from 13 s (bands at 27 k-points) to 54 s (bands at 259 k-points) on 16 vCPUs, summing to 2.4 min.", "r²SCAN+SOC single point with band energies, 12 runs (9 atoms, 144 k-points): from 41 s to 2.5 min (both of those: bands at 234 k-points) on 16 vCPUs (Intel Xeon), summing to 18 min.", "BoltzTraP2, band interpolation and Boltzmann transport, 3 runs (9 atoms, 10 bands): from 74 s (1,699 irreducible k-points) to 3.0 min (3,375 irreducible k-points) on 4 vCPUs (AMD EPYC), summing to 6.2 min.", "Together these used 5.8 vCPU-hours."]}}